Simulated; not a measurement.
{"formula": "ZrI2", "space_group": "P2_1/m", "property": "point defect", "of": {"defect": "O on I's site", "site": ["I", "2e", 0.9494, 0.25, 0.6466]}, "method": {"name": "HSE06 supercell at one k-point, with the atoms held where r²SCAN+rVV10 left them after a search in PBEsol, and corrected for its size", "program": "VASP 6.6.1, with our DFT code for the band gap and the permittivities, and pydefect 0.10.1 for the correction"}, "notes": ["VASP then ran HSE06 on three of the defect's structures and on the perfect cell, with the atoms held. Those are the states that were stable in r²SCAN or might become so, and the hybrid hasn't tested any other charge. The valence-band top is the perfect cell's highest level, moved by r²SCAN's step from its k-point to the true top, and the gap of 0.7 eV is HSE06's by our DFT code. These values leave out spin–orbit coupling, which hardly changes the ground state's gap."], "caution": "Some of these results are doubtful; see the notes after them.", "structure": {"cell": {"a": 6.863, "b": 3.75, "c": 15.07, "beta": 95.69}, "sites": [["Zr", "2e", 0.1866, 0.25, 0.497], ["Zr", "2e", 0.6877, 0.25, 0.0034], ["I", "2e", 0.1032, 0.25, 0.1092], ["I", "2e", 0.3877, 0.25, 0.8533], ["I", "2e", 0.5547, 0.25, 0.3908], ["I", "2e", 0.9494, 0.25, 0.6466]], "relaxed_in": "r²SCAN+rVV10", "starting_structure": "a measured one from the Crystallography Open Database"}, "values": {"host_band_gap_eV": 0.65, "stable_charges": [1, 0], "further_charges_may_be_stable": true, "transition_levels": [{"charges": "+1/0", "above_valence_band_eV": null, "below_conduction_band_eV": null}]}, "ground_state": {"method": "r²SCAN+rVV10", "program": "our DFT code", "energy_above_hull_meV_per_atom": 0, "magnetic_order": "none"}, "notes_on_the_results": {"notes": ["Charges from +1 to −1 were calculated, in a supercell of 48 atoms whose images lie 10.2 Å apart. There, at one mean-value k-point, away from Γ, VASP relaxed eleven defect structures with PBEsol, and then, with r²SCAN+rVV10, the best at each charge that the defect held. A relaxation stops, often at its first step in the second functional, once it is predicted to gain under 4 meV more in the first or 8 meV in the second, and that gain is counted. One that runs out of steps may have up to 50 meV left. The size correction (after Kumagai and Oba) uses a static permittivity taken as 5 to 25 by axis. In our DFT code's perturbation theory with r²SCAN a polar vibration is too near zero in frequency to fix the permittivity, and that vibration is taken as real and very soft. That functional gives this crystal a direct gap of only 0.40 eV, so the permittivity is a rough one, from a coarse k-mesh that avoids the points of high symmetry. Of three sites it is on the one that is lowest at a charge of −1, by 0.01 and 0.38 eV in PBEsol. Its other charges were started only there, and on another site its levels may differ. Of the four sites that I has, only three were calculated.", "A carrier that is widely spread in r²SCAN isn't shown to be localised in the hybrid. In so small a cell its exchange with itself and the size correction then make its level too deep, so that isn't settled.", "As the Fermi level rises through the gap, the defect's charge goes from +1 to 0. (+1/0) isn't settled, and came out 0.34 eV above the valence-band top and 0.31 eV below the conduction-band bottom. No negative state was found to be stable in the gap (though the crossing (0/−1) lies only 0.24 eV inside the conduction band).", "Counting from the valence-band top, the study from r²SCAN+rVV10's energies, in the same gap, has (+1/0) at 0.50 eV.", "At a charge of 0, with one unpaired electron and 63% of the atoms' spin on three Zr, it has 3 Zr at 2.07 to 2.13 Å, where I had 3 Zr at 2.91 to 2.94 Å, and lies 1.6 Å off the site. At a charge of +1, it has 3 Zr at 2.10 Å, where I had 3 Zr at 2.91 to 2.94 Å, and lies 1.6 Å off the site.", "By a count of its electrons this O is a single acceptor, with a closed shell at a charge of −1. That misses being stable by no more than this method can err, so it may well be stable. Only the nearest neighbours are listed, so longer bonds may be left out.", "The remaining notes are on the crystal's structure and ground state.", "In r²SCAN+rVV10, a gap as narrow as this crystal's is often half the real one, or less."], "on_the_method": {"known_error": "Only two deep acceptors' levels were checked, which were 0.06 and 0.13 eV deeper than measured."}}, "run_times": {"this_property": ["Our DFT code, r²SCAN single point, 2 runs (12 atoms): 16 s (24 k-points) and 30 s (100 k-points) on 4 vCPUs (AMD EPYC).", "Our DFT code, r²SCAN single point with band energies (12 atoms, 60 k-points, bands at 126 k-points): 21 s on 16 vCPUs (AMD EPYC).", "Our DFT code, r²SCAN single point with band energies, 2 runs (12 atoms, 60 k-points): 29 s (bands at 24 k-points) and 29 s (bands at 15 k-points) on 4 vCPUs (AMD EPYC).", "Our DFT code, HSE06 single point with band energies, 3 runs (12 atoms, 40 k-points): from 3.2 min (bands at 9 k-points) to 3.4 min (bands at 8 k-points) on 32 vCPUs (AMD EPYC), summing to 9.8 min.", "Our DFT code, r²SCAN single point with band energies (12 atoms, 70 k-points, bands at 4 k-points): 17 s on 4 vCPUs (AMD EPYC).", "Our DFT code, r²SCAN DFPT permittivity and Born charges with their ground state (12 atoms, 24 k-points): 4.2 min on 16 vCPUs (AMD EPYC).", "Our DFT code, r²SCAN DFPT Γ-point phonons with their ground state (12 atoms, 24 k-points): 13 min on 16 vCPUs (AMD EPYC).", "pydefect, finite-size charge corrections, 12 runs: 2 to 4 s each on 4 vCPUs, summing to 28 s.", "Its runs, timed or not, include those on the perfect crystal, and the semilocal search for the defect's structures."]}}